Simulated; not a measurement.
{"formula": "MgSnSiO5", "space_group": "C2/c", "property": "band gap", "method": {"name": "HSE06, without phonons or spin–orbit coupling, but for the values that name the coupling", "program": "dft", "known_error": "In our tests on crystals other than halides to which it gave 4 to 6 eV, HSE06 missed 14 measured band gaps by 0.4 eV on average, nearly always too narrow, and 28 edges of absorption by as much, either way."}, "notes": ["The change that spin–orbit coupling makes to the gap is from HSE06 made self-consistent with it."], "values": {"band_gap_eV": 4.84, "gap_type": "direct", "valence_top_at": "Γ", "conduction_bottom_at": "Γ", "least_direct_gap_eV": 4.84, "band_gap_with_spin_orbit_eV": 4.84, "least_direct_gap_with_spin_orbit_eV": 4.84}, "structure": {"cell": {"a": 6.547, "b": 8.45, "c": 7.184, "beta": 113.54}, "sites": [["Mg", "4e", 0, 0.3377, 0.25], ["Sn", "4a", 0, 0, 0], ["Si", "4e", 0, 0.6755, 0.25], ["O", "4e", 0, 0.1038, 0.25], ["O", "8f", 0.1272, 0.2118, 0.6455], ["O", "8f", 0.1662, 0.4491, 0.9145]], "relaxed_in": "r²SCAN", "starting_structure": "a calculated one from the Alexandria database"}, "ground_state": {"method": "r²SCAN", "program": "dft", "energy_above_hull_meV_per_atom": 89, "band_gap_eV": 3.74, "band_gap_with_spin_orbit_eV": 3.74, "magnetic_order": "none"}, "run_times": {"this_property": ["HSE06 single point with band energies (16 atoms, 30 k-points, bands at 4 k-points): 9 s on 16 vCPUs (AMD EPYC).", "HSE06 single point (16 atoms, 3×3×3 k-mesh): 10 s on 16 vCPUs (AMD EPYC).", "HSE06+SOC single point (16 atoms, 3×3×3 k-mesh): 40 s on 16 vCPUs (AMD EPYC).", "Together these used 16 vCPU-minutes."]}}